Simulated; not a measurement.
{"formula": "Cu2CdSnTe3Se", "space_group": "Cm", "property": "surface energy and band edges", "of": {"face": "(0 0 1)", "terminations": ["half a plane of Cu, with TeSe at 1.25 Å beneath it as cut", "half a plane of Cu, with 2 Te at 1.37 Å beneath it as cut"]}, "method": {"name": "r²SCAN+rVV10 on a slab, with HSE06 for the band edges that are marked so", "program": "dft", "known_error": "In our tests on ten faces, ionisation energies were on average 0.4 eV off in HSE06 and 0.8 in r²SCAN, and up to 1.1 and 1.7 too low (MgO), and seven faces' affinities 0.3 and 0.4 eV off on average, and up to 0.9 and 1.2; the surface energy is untested."}, "notes": ["The cut leaves half of one plane on each side, and a face that ends in a whole plane can have very different values.", "The cut breaks 8.0 Cu–Te (2.56 to 2.58 Å) and 2.7 Cu–Se (2.42 Å) bonds per nm², for the two new faces together.", "The slab's two sides differ, so its energy and stress are their means, and any pair of numbers is in the order of the terminations.", "The slab is bare and stoichiometric. A learned potential (PET-OMat) chose its cut and starting positions, from which r²SCAN+rVV10 relaxed it, with its middle held. A reconstruction may have been missed.", "The remaining notes are on the crystal's structure and ground state.", "r²SCAN+rVV10 puts Cu's and Ag's filled d levels too high, so such a compound's gap is typically 0.6 to 1.1 eV too narrow, and can close.", "With spin–orbit coupling a gap in r²SCAN+rVV10 is usually too narrow, so it needn't be nearer the real one than the gap without."], "caution": "Some of these results are doubtful; see the notes after them.", "values": {"mean_surface_energy_J_per_m2": 0.4, "ionisation_energy_eV": [4.84, 4.56], "electron_affinity_eV": [4.73, 4.45], "ionisation_energy_hse06_eV": [5.18, 4.86], "electron_affinity_hse06_eV": [4.54, 4.22], "mean_tensile_surface_stress_averaged_over_directions_N_per_m": 0.1, "outer_atoms_move_out_from_slab_middle_A": [{"Cu": -1.24}, {"Cu": -1.35}]}, "structure": {"cell": {"a": 8.645, "b": 8.661, "c": 7.406, "beta": 125.35}, "sites": [["Cu", "4b", 0, 0.2374, 0], ["Cd", "2a", 0.4826, 0, 0.478], ["Sn", "2a", 0.0055, 0, 0.483], ["Te", "2a", 0.6099, 0, 0.2022], ["Te", "4b", 0.1379, 0.2489, 0.7732], ["Se", "2a", 0.1045, 0, 0.2104]], "relaxed_in": "r²SCAN+rVV10", "starting_structure": "a calculated one from the Open Quantum Materials Database", "slab": {"atoms": 32, "thickness_A": 24.2, "surface_cell": {"a": 6.12, "b": 6.12, "gamma": 89.9}}}, "ground_state": {"method": "r²SCAN+rVV10", "program": "dft", "energy_above_hull_meV_per_atom": 25, "magnetic_order": "none"}, "notes_on_the_results": {"notes": ["Relaxing moves Cu atoms by up to 1.4 Å, so the values are of a face that has rearranged, and may no longer end as it was cut.", "The values leave out spin–orbit coupling, which takes the crystal's gap from 0.11 to 0.00 eV, and can move both band edges. If it inverts the bands, the real face may have states that cross the gap."]}, "run_times": {"this_property": ["The learned potential PET-OMat, first guess at the structure, which DFT may not use (8 atoms): 9 s on 4 vCPUs (Intel Xeon).", "The learned potential PET-OMat, screening and relaxations of candidate slabs, 3 runs (at most 128 atoms): from 44 s (1 face) to 3.0 min (13 faces) on 16 vCPUs, summing to 5.6 min.", "r²SCAN+rVV10 single point, 21 runs: from 27 s (24 atoms, 9 k-points, cell with vacuum) to 9.2 min (64 atoms, 40 k-points, cell with vacuum) on 16 vCPUs, summing to 45 min.", "r²SCAN+rVV10 single point, 4 runs: from 30 s (8 atoms, 150 k-points) to 2.2 min (32 atoms, 25 k-points, cell with vacuum) on 4 vCPUs, summing to 3.8 min.", "r²SCAN+rVV10 relaxation in a fixed cell (24 atoms, 16 k-points, cell with vacuum, 5 steps): 6 s on one H100 GPU.", "r²SCAN+rVV10 relaxation in a fixed cell, 6 runs (cell with vacuum): from 56 s (24 atoms, 9 k-points, 6 steps) to 2.9 min (40 atoms, 25 k-points, 5 steps) on 16 vCPUs (AMD EPYC), summing to 11 min.", "r²SCAN+rVV10 single point with band energies, 2 runs (cell with vacuum): 59 s (32 atoms, 25 k-points, bands at 20 k-points) and 5.1 min (64 atoms, 12 k-points, bands at 17 k-points) on 16 vCPUs (AMD EPYC).", "r²SCAN+rVV10 single point with band energies (8 atoms, 75 k-points, bands at 1 k-point): 10 s on 4 vCPUs (Intel Xeon 6975P-C).", "HSE06 single point with band energies, 2 runs (8 atoms, 75 k-points): 32 s (bands at 5 k-points) and 64 s (bands at 4 k-points) on 16 vCPUs.", "HSE06 single point, 3 runs: from 2.7 min (8 atoms, 75 k-points) to 17 min (24 atoms, 9 k-points, cell with vacuum) on 16 vCPUs (AMD EPYC), summing to 32 min.", "HSE06 single point (48 atoms, 6 k-points, cell with vacuum): 56 min on 32 vCPUs (AMD EPYC).", "Together these used 57 vCPU-hours and 6 s of an H100.", "These runs were for 5 cuts of its faces together."]}}